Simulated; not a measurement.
{"property": "formation energy of a vacancy, by several methods", "host": "HfZrO4", "host_structure": "ordered ferroelectric", "defect": "neutral vacancy of O, on that one of its 4 unlike sites whose bonds in r²SCAN's perfect crystal are about Hf 2.12, Zr 2.15, Hf 2.24, Zr 2.26 Å", "charge": 0, "unpaired_electrons": 0, "definition": "The energy to take one atom of O out of the crystal and into half a free O₂ molecule in its triplet, which each method calculates in a box of 11 Å at Γ, with no empirical correction. The vacancy was relaxed from one slightly shaken start, and no other form or spin was sought. The neutral state needn't be the stable one.", "in_every_method": "The structures are r²SCAN's, in fixed supercells on the host's r²SCAN lattice, and the other methods' values are at those. A method shares the doubts of those that it builds on. There is no zero-point, thermal or spin–orbit term, and the two functionals have no added dispersion term. The values are for supercells with no spin polarisation, and a state with opposite moments on two parts of the defect can be lower.", "check_against_measurements": "The measured energies are few and unsure, and were converted to these references. Those of O vacancies are in MgO, SrO, BaO, Cu₂O and ThO₂, where ThO₂'s is of an ionised vacancy, and the methods agree far better with each other than with MgO's, BaO's and ThO₂'s. Those of F centres are in CsCl, CsBr and CsI.", "methods": [{"method": "r²SCAN", "program": "dft", "how": "Plane-wave PAW DFT at 520 eV, in 240 sites. The structures were relaxed with Γ alone, and the value is from single points with one mean-value k-point.", "known_error": "It missed 5 measured O vacancies by 0.98 eV on average (at worst 1.89 too low), and 3 F centres by 0.27.", "formation_energy_eV": 6.41}, {"method": "HSE06", "program": "dft", "how": "r²SCAN's value, plus the change from r²SCAN to HSE06 in self-consistent single points, in 96 sites at 520 eV with 2×2×2 k-points.", "known_error": "It missed 5 measured O vacancies by 1.25 eV on average (at worst 2.31 too low), and 3 F centres by 0.53.", "formation_energy_eV": 6.18}, {"method": "RPA+ on r²SCAN's orbitals", "program": "dft", "how": "r²SCAN's value, plus the change from r²SCAN to exact exchange with random-phase correlation and a local short-range correction, evaluated once on r²SCAN's orbitals. That is for the whole cell of 96 sites at 500 eV, without the cores' correlation, at the one k-point (½, ½, 0).", "known_error": "It missed 5 measured O vacancies by 0.90 eV on average (at worst 1.82 too low), and 3 F centres by 0.13.", "formation_energy_eV": 6.47, "each_run_with_its_scf": ["39.3 minutes on 32 vCPUs, with 33 GiB", "42.9 minutes on 32 vCPUs, with 30 GiB", "0.5 minutes on 32 vCPUs, with 3 GiB"]}, {"method": "RPA+ on HSE06's orbitals", "program": "dft", "how": "HSE06's value, plus the change from HSE06 to exact exchange with random-phase correlation and a local short-range correction, evaluated once on HSE06's orbitals. That is for the whole cell of 96 sites at 500 eV, without the cores' correlation, at the one k-point (½, ½, 0).", "known_error": "It missed 5 measured O vacancies by 0.86 eV on average (at worst 1.76 too low), and 3 F centres by 0.12.", "formation_energy_eV": 6.55, "each_run_with_its_scf": ["58.2 minutes on 60 vCPUs, with 48 GiB", "56.2 minutes on 60 vCPUs, with 45 GiB", "1.1 minutes on 32 vCPUs, with 3 GiB"]}, {"method": "CCSD(T) embedded in RPA+", "program": "dft", "how": "The value in RPA+ on HSE06's orbitals, plus the change when coupled cluster with singles, doubles and perturbative triples replaces it for 68 electrons on and around 1 O, 2 Hf and 2 Zr in the perfect crystal, and for the same region with its defect, in the same cell and at the same k-point. It keeps about 8 to 11 virtual natural orbitals for each occupied one, with an MP2 correction for more. The rest of the crystal stays in RPA+. The molecule is wholly in CCSD(T).", "known_error": "It missed 5 measured O vacancies by 0.84 eV on average (at worst 1.71 too low), and 3 F centres by 0.05. More virtual orbitals raised MgO's by 0.03 eV, but a Schottky pair's in NaCl by 0.27. No larger region was tried, and it could move a value by tenths of an eV.", "formation_energy_eV": 6.81, "each_run_with_its_scf_and_rpa": ["120.8 minutes on 60 vCPUs, with 54 GiB", "112.7 minutes on 60 vCPUs, with 49 GiB", "1.1 minutes on 32 vCPUs, with 3 GiB", "3.3 minutes on 32 vCPUs, with 8 GiB"]}], "warnings_in_those_runs": {"correlation_precision": "With these settings, the correlated method runs partly below double precision."}, "structures": {"about": "r²SCAN's places in the smaller cell, in Å, of the atoms near the change, in the perfect crystal and then with each defect. A star marks CCSD(T)'s region.", "unit_cell_ang": [[0.0, -5.051, 0.0], [-5.079, 0.0, 0.0], [0.016, 0.0, -5.266]], "supercell_ang": [[0.032, 0.0, -10.531], [0.016, -10.103, -5.266], [-10.141, 0.0, -5.266]], "atoms": ["O* 0.00 0.00 0.00 → absent", "Hf* -1.27 -0.98 1.38 → -1.26 -0.97 1.37", "Zr* 1.27 1.37 1.05 → 1.24 1.36 1.07", "Hf* -1.26 1.37 -1.25 → -1.24 1.38 -1.24", "Zr* 1.28 -0.99 -1.58 → 1.30 -1.01 -1.61", "O -2.52 0.00 -0.20 → -2.43 -0.02 -0.20", "O 2.56 0.00 -0.20 → 2.48 0.00 -0.19", "O 0.56 2.36 -0.74 → 0.57 2.32 -0.73", "O 0.01 0.38 -2.63 → 0.01 0.35 -2.59", "O -0.01 0.38 2.63 → -0.01 0.39 2.62", "O 0.55 -1.97 1.89 → 0.58 -1.94 1.86", "O 0.56 -2.70 -0.74 → 0.53 -2.67 -0.73", "O -1.97 2.38 0.49 → -1.98 2.40 0.49"]}, "run_times": ["r²SCAN relaxation of the crystal, in the DFT code (12 atoms): 40 s on 16 vCPUs (AMD EPYC).", "r²SCAN relaxation, in the DFT code, 3 runs (2 to 239 atoms): 8 to 71 s each on 16 vCPUs (AMD EPYC).", "r²SCAN single point, in the DFT code, 5 runs (2 to 240 atoms): 11 to 77 s each on 16 vCPUs (AMD EPYC).", "HSE06 single point, in the DFT code, 3 runs (2 to 96 atoms): 15 to 251 s each on 16 vCPUs (AMD EPYC).", "RPA+ single point on r²SCAN's orbitals, in the DFT code, 2 runs (95 to 96 atoms): 2,359 to 2,578 s each on 32 vCPUs (AMD EPYC).", "RPA+ single point, in the DFT code, 2 runs (2 atoms): 34 to 67 s each on 32 vCPUs (Intel Xeon).", "RPA+ single point on HSE06's orbitals, in the DFT code, with no result, 2 runs (95 to 96 atoms): 1,058 to 1,065 s each on 32 vCPUs (AMD EPYC).", "RPA+ single point on HSE06's orbitals, in the DFT code, 2 runs (95 to 96 atoms): 3,374 to 3,494 s each on 60 vCPUs (Intel Xeon).", "CCSD(T) within RPA+ single point on HSE06's orbitals, in the DFT code, with no result, 2 runs (95 to 96 atoms): 967 to 987 s each on 32 vCPUs (AMD EPYC).", "CCSD(T) within RPA+ single point on HSE06's orbitals, in the DFT code, 2 runs (95 to 96 atoms): 6,761 to 7,252 s each on 60 vCPUs (Intel Xeon).", "CCSD(T) within RPA+ single point, in the DFT code (2 atoms): 201 s on 32 vCPUs (Intel Xeon)."]}